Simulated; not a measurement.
{"formula": "SrTe2", "space_group": "Pnma", "property": "electric field gradients and quadrupole couplings", "method": {"name": "r²SCAN+rVV10", "program": "dft", "known_error": "In our tests on 74 crystals, 83 quadrupole couplings of various elements lay typically 10% from the measured ones, and within 25% four times in five, though small ones can be far off."}, "notes": ["The gradients are for atoms at rest. Vzz is the tensor's principal value of largest size. A coupling is the size of eQVzz/h, for the isotope's tabulated quadrupole moment Q (Stone, IAEA, INDC(NDS)-0833, 2021). A site's number counts its element's sites in the structure's order.", "Spin–orbit coupling is left out, which can move the gradients at and beside Te. In our tests it moved some heavy elements' by next to nothing, and Bi's in Bi₂Se₃ by over half.", "The remaining notes are on the crystal's structure and ground state.", "Without spin–orbit coupling, a narrow gap in r²SCAN+rVV10 of a compound of Sb, Te, Hg or Tl can be too wide as well as too narrow.", "With spin–orbit coupling a gap in r²SCAN+rVV10 is usually too narrow, so it needn't be nearer the real one than the gap without."], "caution": "Some of these results are doubtful; see the notes after them.", "values": {"sites": {"Sr": {"Vzz_1e21_V_per_m2": 1.02, "asymmetry": 0.72, "Vzz_axis": "at 53° to its shortest bond (to Te)", "isotope": "87Sr", "quadrupole_coupling_size_MHz": 7.53, "highest_NQR_line_MHz": 1.2}, "Te1": {"Vzz_1e21_V_per_m2": -67.1, "asymmetry": 0.1}, "Te2": {"Vzz_1e21_V_per_m2": -14.0, "asymmetry": 0.9}}}, "structure": {"cell": {"a": 8.038, "b": 4.42, "c": 11.132}, "sites": [["Sr", "4c", 0.1926, 0.25, 0.1495], ["Te", "4c", 0.1084, 0.25, 0.4541], ["Te", "4c", 0.12, 0.25, 0.8396]], "relaxed_in": "r²SCAN+rVV10", "starting_structure": "a calculated one from the Alexandria database"}, "ground_state": {"method": "r²SCAN+rVV10", "program": "dft", "energy_above_hull_meV_per_atom": 33, "magnetic_order": "none"}, "notes_on_the_results": {"notes": ["Where the asymmetry is near 1, Vzz's sign and axis say little.", "The remaining notes are on the crystal's structure and ground state.", "Another structure of this formula, one built by analogy with a form of BaTe₂, in space group I4/mcm, lies 20 meV per atom below the crystal."]}, "run_times": {"this_property": ["r²SCAN+rVV10 single point with electric field gradients (12 atoms, 120 k-points): 23 s on 4 vCPUs (AMD EPYC)."]}}